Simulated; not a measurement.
{"formula": "Li2SrSiO4", "space_group": "I-42m", "property": "effective masses", "method": {"name": "r²SCAN without spin–orbit coupling or phonons, as the bare bands' conductivity masses, averaged over each edge's carriers at 300 K", "program": "The DFT code and BoltzTraP2 26.3.1", "known_error": "We have no test on bands as narrow as its holes', whose masses depend strongly on the functional, and whose real carriers often hop as small polarons, while in our tests the electrons' masses of 12 semiconductors were 8% off HSE06's."}, "notes": ["A carrier's mass is the harmonic mean over directions.", "The distance to the next band is the least at one k-point, among the states within 0.1 eV of the edge.", "Coordinates of k are in the reciprocal axes of the conventional cell.", "The remaining notes are on the crystal's structure and ground state.", "The gap in r²SCAN is typically 20 to 30% too narrow, by our tests."], "values": {"electron_mass_mₑ": 0.52, "electron_masses_by_direction_mₑ": {"in the ab plane": 0.51, "along c": 0.54}, "electron_density_of_states_mass_mₑ": 0.51, "effective_density_of_conduction_states_at_300_K_per_cm3": 9.1e+18, "conduction_bottom_at": "Γ", "distance_to_the_next_conduction_band_eV": 0.86, "hole_mass_mₑ": 3.1, "hole_masses_by_direction_mₑ": {"in the ab plane": 3.1, "along c": 3.2}, "hole_density_of_states_mass_mₑ": 4.4, "effective_density_of_valence_states_at_300_K_per_cm3": 2.3e+20, "valence_top_at": "zone-boundary point k = (0, 0, 1)", "distance_to_the_next_valence_band_eV": 0.11}, "structure": {"cell": {"a": 5.165, "c": 6.665}, "sites": [["Li", "4d", 0, 0.5, 0.25], ["Sr", "2a", 0, 0, 0], ["Si", "2b", 0, 0, 0.5], ["O", "8i", 0.1833, 0.1833, 0.3571]], "relaxed_in": "r²SCAN", "starting_structure": "a calculated one from the Alexandria database"}, "ground_state": {"method": "r²SCAN", "program": "dft", "energy_above_hull_meV_per_atom": 10, "magnetic_order": "none"}, "notes_on_the_results": {"notes": ["The remaining notes are on the crystal's structure and ground state.", "The crystal lies 10 meV per atom above another structure of this formula, one from the Materials Project in space group P3_121."]}, "run_times": {"this_property": ["r²SCAN single point with band energies, 5 runs (8 atoms, 5×5×5 k-mesh): from 14 s (bands at 66 k-points) to 21 s (bands at 320 k-points) on 4 vCPUs (Intel Xeon), summing to 87 s.", "BoltzTraP2, band interpolation and Boltzmann transport (8 atoms, 4 bands, 464 irreducible k-points): 6 s on 4 vCPUs (AMD EPYC).", "Together these used 6.2 vCPU-minutes."]}}